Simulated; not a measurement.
{"formula": "MgZr2Cu", "space_group": "P4mm", "property": "Bader charges", "method": {"name": "r²SCAN, with Bader's analysis of the density", "program": "our DFT code", "known_error": "In our tests on over 100 crystals, our DFT code's and VASP's mean charges of an element differed by 0.01 e in the median, and by about 0.3 e at most, in perchlorates, where our DFT code's match a calculation with all the electrons."}, "notes": ["Sites are numbered by element in the order of the structure's list, and are given only where an element's atoms differ by 0.05 e or more.", "A Bader charge is not an oxidation state: in a salt it's usually smaller, and in an alloy it also counts how the atoms share the space.", "Our own script averages the atoms' charges, and gives any maximum of the density on a bond between two like atoms of a non-metal or metalloid to those atoms.", "Electrons between the atoms, as in an electride, count as an atom's unless the density has a maximum there."], "values": {"mean_charges_e": {"Mg": 1.25, "Zr": 0.19, "Cu": -1.63}, "charges_of_unlike_sites_e": {"Zr1": 0.8, "Zr2": -0.43}, "mean_basin_volumes_Å3": {"Mg": 8.8, "Zr": 23.2, "Cu": 24.5}}, "structure": {"cell": {"a": 3.16, "c": 7.981}, "sites": [["Mg", "1a", 0, 0, 0], ["Zr", "1a", 0, 0, 0.4166], ["Zr", "1b", 0.5, 0.5, 0.6918], ["Cu", "1b", 0.5, 0.5, 0.1991]], "relaxed_in": "r²SCAN", "starting_structure": "a calculated one from the Alexandria database"}, "ground_state": {"method": "r²SCAN", "program": "our DFT code", "energy_above_hull_meV_per_atom": 33, "magnetic_order": "none"}, "run_times": {"this_property": ["Our DFT code, r²SCAN single point with Bader charges (4 atoms, 2,700 k-points): 33 s on 4 vCPUs (AMD EPYC)."]}}